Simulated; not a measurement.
{"formula": "AgCu2RuF8", "space_group": "P-1", "property": "effective masses", "method": {"name": "r²SCAN without spin–orbit coupling or phonons, as the bare bands' conductivity masses, averaged over each edge's carriers at 300 K", "program": "The DFT code and BoltzTraP2 26.3.1", "known_error": "We have no test on magnets, whose masses depend strongly on the functional."}, "notes": ["A carrier's mass is the harmonic mean over directions.", "The distance to the next band is the least at one k-point, among the states within 0.1 eV of the edge.", "A density-of-states mass is that of one band with both spins which would hold as many carriers.", "The moments are held in their order, which a real crystal may have lost at 300 K. Another order, even of nearly the same energy, can halve or double a heavy mass.", "Coordinates of k are in the reciprocal axes of the conventional cell.", "The remaining notes are on the crystal's structure and ground state.", "r²SCAN can choose the wrong magnetic order, or give one to a crystal that really has none."], "caution": "Some of these results are doubtful; see the notes after them.", "structure": {"cell": {"a": 4.781, "b": 4.806, "c": 6.945, "alpha": 82.88, "beta": 82.42, "gamma": 85.81}, "sites": [["Ag", "1a", 0, 0, 0], ["Cu", "2i", 0.4729, 0.4806, 0.238], ["Ru", "1b", 0, 0, 0.5], ["F", "2i", 0.2168, 0.8058, 0.7054], ["F", "2i", 0.2537, 0.838, 0.2822], ["F", "2i", 0.2511, 0.3127, 0.4687], ["F", "2i", 0.3044, 0.3493, 0.9833]], "relaxed_in": "r²SCAN", "starting_structure": "a calculated one from the Alexandria database"}, "values": {"electron_mass_mₑ": 2.5, "electron_masses_by_direction_mₑ": {"at 24° from [11−1]": 1.3, "at 16° from [1−10]": 3.6, "at 10° from [011]": 7.5}, "electron_density_of_states_mass_mₑ": 2.8, "effective_density_of_conduction_states_at_300_K_per_cm3": 1.2e+20, "conduction_bottom_at": "near k = (0.15, −0.24, 0.08)", "distance_to_the_next_conduction_band_of_its_spin_eV": 0.19, "distance_to_the_conduction_bottom_of_the_other_spin_eV": 1.79, "hole_mass_mₑ": 2.7, "hole_masses_by_direction_mₑ": {"at 24° from the normal to the bc plane": 2.0, "at 24° from the normal to the ac plane": 2.7, "at 10° from [111]": 4.3}, "hole_density_of_states_mass_mₑ": 3.0, "effective_density_of_valence_states_at_300_K_per_cm3": 1.3e+20, "valence_top_at": "near k = (−0.19, 0.3, 0.05)", "distance_to_the_next_valence_band_of_its_spin_eV": 0.12, "distance_to_the_valence_top_of_the_other_spin_eV": 0.27}, "ground_state": {"method": "r²SCAN", "program": "dft", "energy_above_hull_meV_per_atom": 51, "magnetic_order": "ferromagnetic", "kind_of_order_is_decided_in_this_method": false}, "notes_on_the_results": {"notes": ["HSE06 puts the conduction bottom at zone-boundary point k = (0, 0.5, 0), so the electrons' masses may differ from these.", "HSE06 puts the valence top at zone-boundary point k = (0, 0.5, 0), so the holes' masses may differ from these.", "The gap of these bands, 0.14 eV, is well under HSE06's, 2.06, but HSE06 can overstate the gaps of such compounds, so either may be the nearer.", "The remaining notes are on the crystal's structure and ground state.", "The magnetic order is undecided, since the lowest states are too close to rank with confidence.", "The gap depends on the order: in r²SCAN and on the same k-points, another state, with opposed spins and no net moment, has a gap that is 0.11 eV wider.", "Without a U, the gap in r²SCAN of a compound with moments on an open d shell can be several times too narrow.", "The ground state leaves out spin–orbit coupling, which is strong on Ru, and can change or remove the moments, and with them the order and any gap."]}, "run_times": {"this_property": ["r²SCAN single point with band energies, 6 runs (12 atoms, 288 k-points, spin-polarised): from 22 s (bands at 2 k-points) to 42 s (bands at 320 k-points) on 16 vCPUs (AMD EPYC), summing to 3.2 min.", "BoltzTraP2, band interpolation and Boltzmann transport (12 atoms, 7 bands, 679 irreducible k-points): 18 s on 4 vCPUs (Intel Xeon).", "Together these used 53 vCPU-minutes."]}}